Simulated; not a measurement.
{"formula": "InSiS3", "space_group": "C2/m", "property": "point defect", "of": {"defect": "Cl on S's site", "site": ["S", "4i", 0.3091, 0, 0.1141]}, "method": {"name": "HSE06 supercell at one k-point, with the atoms held where r²SCAN+rVV10 left them after a search in PBEsol, and corrected for its size", "program": "VASP 6.6.1, with our DFT code for the band gap and the permittivities, and pydefect 0.10.1 for the correction"}, "notes": ["Charges from +1 to −1 were calculated, in a supercell of 50 atoms whose images lie 10.3 Å apart. There, at one mean-value k-point, away from Γ, VASP relaxed 13 defect structures with PBEsol, and then, with r²SCAN+rVV10, the best at each charge that the defect held. A relaxation stops, often at its first step in the second functional, once it is predicted to gain under 4 meV more in the first or 8 meV in the second, and that gain is counted. One that runs out of steps may have up to 50 meV left. The size correction (after Kumagai and Oba) uses a static permittivity of 7.3 to 14.6 by axis. Of three sites it is on the one that is lowest at a charge of +1, by 0.09 and 0.50 eV in PBEsol. Its other charges were started only there, and on another site its levels may differ.", "Only the nearest neighbours are listed, so longer bonds may be left out.", "The remaining notes are on the crystal's structure and ground state.", "The gap in r²SCAN+rVV10 is typically 20 to 30% too narrow, by our tests."], "caution": "Some of these results are doubtful; see the notes after them.", "values": {"host_band_gap_eV": 2.29, "stable_charges": null, "transition_levels": [{"charges": "+1/-1", "above_valence_band_eV": null, "below_conduction_band_eV": null}]}, "structure": {"cell": {"a": 11.987, "b": 3.532, "c": 10.344, "beta": 91.49}, "sites": [["In", "4i", 0.0937, 0, 0.082], ["Si", "4i", 0.3942, 0, 0.2956], ["S", "4i", 0.1464, 0, 0.5897], ["S", "4i", 0.3091, 0, 0.1141], ["S", "4i", 0.4303, 0, 0.7359]], "relaxed_in": "r²SCAN+rVV10", "starting_structure": "a calculated one from the Alexandria database"}, "ground_state": {"method": "r²SCAN+rVV10", "program": "our DFT code", "energy_above_hull_meV_per_atom": 61, "magnetic_order": "none"}, "notes_on_the_results": {"notes": ["VASP then ran HSE06 on two of the defect's structures and on the perfect cell, with the atoms held. Those are the states that were stable in r²SCAN or might become so, and the hybrid hasn't tested any other charge. The valence-band top is the perfect cell's highest level, moved by r²SCAN's step from its k-point to the true top, and the gap of 2.3 eV is HSE06's by our DFT code.", "As the Fermi level rises through the gap, the defect's charge seems to go from +1 to −1. (+1/−1) isn't settled: at a charge of 0, the search for a trapped electron found only one that has at most a quarter of its orbital on any one atom, and whose depth this method can't give. Whatever that state's energy, the charges +1 and −1 cross 1.71 eV above the valence-band top and 0.57 eV below the conduction-band bottom, so the donor level is at least that deep. The charge of −1 may not be stable at all, since the state at a charge of 0 may lie lower.", "Counting from the valence-band top, the study from r²SCAN+rVV10's energies, in the same gap, has (+1/−1) unsettled at 1.62 eV.", "At a charge of +1, it has 1 Si at 2.11 Å, where S had 1 Si at 2.11 Å, and lies 0.3 Å off the site. At a charge of −1, it has 3 In at 2.54 to 3.10 Å, where S had 1 Si at 2.11 Å and 3 In at 2.59 to 2.95 Å (of which 1 Si is now 3.41 Å away), and lies 0.4 Å off the site, and one Si atom has moved 1.4 Å away from the defect's site.", "At a charge of +1 at least one starting structure didn't settle, or rearranged the whole cell, and is left out.", "The remaining notes are on the crystal's structure and ground state.", "The crystal lies 61 meV per atom above another structure of this formula, one built by analogy with a form of InSiTe₃, in space group P-31m."], "on_the_method": {"known_error": "Twenty donors' levels were 0.13 eV from measured ones on average, but the eight deeper than 0.1 eV were 0.3 off and the worst 1.2."}}, "run_times": {"this_property": ["Our DFT code, r²SCAN single point, 2 runs (10 atoms): 8 s (60 k-points) and 14 s (192 k-points) on 4 vCPUs (AMD EPYC).", "Our DFT code, r²SCAN single point with band energies (10 atoms, 60 k-points, bands at 105 k-points): 8 s on 16 vCPUs (AMD EPYC).", "Our DFT code, r²SCAN single point with band energies, 2 runs (10 atoms, 60 k-points): 9 s (bands at 44 k-points) and 11 s (bands at 33 k-points) on 4 vCPUs (AMD EPYC).", "Our DFT code, HSE06 single point with band energies (10 atoms, 60 k-points, bands at 6 k-points): 86 s on 16 vCPUs (AMD EPYC).", "Our DFT code, r²SCAN single point with band energies (10 atoms, 96 k-points, bands at 4 k-points): 14 s on 4 vCPUs (Intel Xeon).", "Our DFT code, r²SCAN DFPT Γ-point phonons, permittivity and Born charges with their ground state (10 atoms, 80 k-points, further k-points of its own for the field's response): 22 s on 16 vCPUs (AMD EPYC).", "pydefect, finite-size charge corrections, 28 runs: 2 to 4 s each on 4 vCPUs, summing to 71 s.", "Its runs, timed or not, include those on the perfect crystal, and the semilocal search for the defect's structures."]}}